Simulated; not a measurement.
{"formula": "Cr2FeGeN", "space_group": "Pmm2", "property": "magnetic ground state among collinear orders", "method": {"name": "r²SCAN", "program": "dft", "known_error": "On metals of V to Ni other than oxides and halides in our tests, it told rightly whether a magnet has a net moment or is an antiferromagnet in 82 of 96, made strong magnets' net moments 14% too large on average, and gave moments to 13 of 22 that have no magnetic order. Its competing phases and elements may have used any of our builds. Put on one zero, their energies agreed within 0.13 meV per atom in nine of ten, but about one magnetic run in fifty ended in another state."}, "notes": ["The moments are spins alone, and a site's is that within a sphere whose radius is about 0.4 of its atom's shortest bond.", "A label such as Cr1 counts that element's sites, in the structure's order.", "Plain r²SCAN's moments in the antiferromagnetic metals that we tested were about right where the measured ones are large, but 1 to 2 μB too high where those are about 2 μB or less. Plain r²SCAN also gives moments, small or large, to many metals that have no magnetic order.", "r²SCAN's large moments on Cr made several metals' volumes over 5% too large in our tests."], "caution": "Some of these results are doubtful; see the notes after them.", "values": {"magnetic_order": "antiferromagnetic", "kind_of_order_is_decided_in_this_method": true, "net_moment_μB_per_formula_unit": 0.0, "site_moments_μB": {"Cr1": [2.37, -2.37], "Cr2": [2.51, -2.51], "Fe": [2.44, -2.44], "N": [0.08, -0.08]}, "list_of_orders": [{"order": "spins opposed in half of the Cr–Fe pairs at 2.77 Å, all of the Fe–Fe pairs at 3.81 Å and all of the bridged Cr–Cr pairs at 4.01 Å", "energy_meV_per_magnetic_atom": -181}, {"order": "the ground state's order (spins opposed in 3/4 of the Cr–Fe pairs at 2.77 Å, none of the Fe–Fe pairs at 3.81 Å and half of the bridged Cr–Cr pairs at 4.01 Å)", "energy_meV_per_magnetic_atom": -169}, {"order": "spins opposed in half of the Cr–Fe pairs at 2.77 Å, none of the Fe–Fe pairs at 3.81 Å and none of the bridged Cr–Cr pairs at 4.01 Å", "energy_meV_per_magnetic_atom": -144}, {"order": "Cr opposed to Fe (spins opposed in all of the Cr–Fe pairs at 2.77 Å, none of the Fe–Fe pairs at 3.81 Å and none of the bridged Cr–Cr pairs at 4.01 Å)", "energy_meV_per_magnetic_atom": -111}, {"order": "parallel spins", "energy_meV_per_magnetic_atom": 0}]}, "structure": {"cell": {"a": 3.814, "b": 4.045, "c": 3.971}, "sites": [["Cr", "1a", 0, 0, 0], ["Cr", "1b", 0, 0.5, 0.4582], ["Fe", "1c", 0.5, 0, 0.5417], ["Ge", "1d", 0.5, 0.5, 0.9933], ["N", "1a", 0, 0, 0.5042]], "relaxed_in": "r²SCAN", "starting_structure": "a calculated one from the Alexandria database"}, "ground_state": {"method": "r²SCAN", "program": "dft", "energy_above_hull_meV_per_atom": 180}, "notes_on_the_results": {"notes": ["By their coarse meshes of k-points, the list's energies can be several meV off.", "The crystal's relaxation began in space group P4/mmm with 5 atoms in the primitive cell, and didn't keep that symmetry.", "Spins are opposed in all of the Cr1–Fe pairs at 2.64 Å and in all of the Cr1–Cr2 pairs at 2.72 Å. The pairs that N bridges at over 140° are Fe–N–Fe at 3.81 Å (171°), all parallel; Cr–N–Cr at 3.97 Å (180°), all opposed; and Cr–N–Cr at 4.05 Å (170°), all parallel.", "This is the lowest state found from 23 collinear starts. The list's distances and energies, per Cr or Fe atom, are from rougher runs with fewer k-points, on one structure from earlier in the search, far from the final one. With the two compared states relaxed and with the full k-points, this state lies 180 meV per Cr or Fe atom below parallel spins. The order that is lowest in the list ends 3.5 meV per Cr or Fe atom above this one. The list leaves out further states, from −86 up."]}}